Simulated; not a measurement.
{"formula": "HfO2", "space_group": "Pca2_1", "property": "point defect", "of": {"defect": "interstitial Al"}, "method": {"name": "r²SCAN supercell at one k-point, searched from several starting structures in PBEsol, relaxed in VASP, given its energies by single points in our DFT code, corrected for its size, and set against HSE06's band edges, with VASP's changes of energy in a larger supercell of 192 atoms", "program": "VASP 6.6.1 for the supercells' structures, with our DFT code for their energies, our DFT code for the band edges and the permittivity, and pydefect 0.10.1 for the correction", "known_error": "This sort of defect wasn't checked systematically, but donors' levels deeper than 0.1 eV were 0.4 eV from measured ones on average, and anion vacancies' 0.6 eV; formation energies were 0.5 eV off for Schottky and Frenkel pairs, nearly all in halides, and a like calculation of neutral oxygen vacancies was 0.8 eV off; those tests had no larger supercell. All those tests but the oxygen vacancies' had VASP's energies for the supercells, and not our DFT code's. The cells weren't relaxed again in our DFT code, which would usually change the energies only slightly."}, "notes": ["Charges from +3 to −1 were calculated, in a supercell of 96 atoms whose images lie 10.5 Å apart. There, at one mean-value k-point, away from Γ, VASP relaxed 29 defect structures with PBEsol, and then, with r²SCAN, the best at each charge that the defect held. A relaxation stops, often at its first step in the second functional, once it is predicted to gain under 4 meV more in the first or 8 meV in the second, and that gain is counted. One that runs out of steps may have up to 50 meV left. The size correction (after Kumagai and Oba) uses a static permittivity of 19 to 24 by axis.", "Only its likeliest places were calculated, so a lower one may have been missed. Only the nearest neighbours are listed, so longer bonds may be left out. HSE06 often makes so wide a gap too narrow, by a few tenths of an eV or, in the widest, by over 2 eV, so levels may lie further from one edge or both than is given, and one just inside the true gap may be missed. The edges' error also passes into the formation energies of charged states, and of those with a shallow or localised carrier.", "The remaining notes are on the crystal's structure and ground state.", "The gap in r²SCAN is typically 20 to 30% too narrow, by our tests."], "values": {"host_band_gap_eV": 6.08, "stable_charges": null, "transition_levels": [{"charges": "+3/+1", "above_valence_band_eV": null, "below_conduction_band_eV": null}, {"charges": "+1/-1", "above_valence_band_eV": null, "below_conduction_band_eV": null}], "formation_energy_with_fermi_level_at_valence_band_top_eV": {"+3": -8.06, "+1": 0.94, "0": null, "-1": 10.86}, "formation_energy_with_fermi_level_in_mid_gap_eV": 1.06, "growth_for_these_energies": {"favours_the_defect": "most", "chemical_potentials_from_elements_at_0_K_eV": {"Al": -0.37}, "in_equilibrium_with": ["solid HfAl₂ from the Materials Project", "solid Al₂O₃ from the Materials Project"]}}, "structure": {"cell": {"a": 5.247, "b": 5.031, "c": 5.06}, "sites": [["Hf", "4a", 0.0325, 0.233, 0], ["O", "4a", 0.133, 0.43, 0.3602], ["O", "4a", 0.2321, 0.9611, 0.7499]], "relaxed_in": "r²SCAN", "starting_structure": "a calculated one from the Materials Project"}, "ground_state": {"method": "r²SCAN", "program": "our DFT code", "energy_above_hull_meV_per_atom": 20, "magnetic_order": "none"}, "notes_on_the_results": {"notes": ["Aligned by the mean electrostatic potential, HSE06's valence-band top lies 0.71 eV below r²SCAN's, and its conduction-band bottom 0.47 eV above r²SCAN's, whose gap is 4.90 eV with the supercell's settings. These values leave out spin–orbit coupling, which narrows the ground state's gap by 0.05 eV. Unless it is said below, a deep level stays put while those edges move, so its depth changes by that edge's shift.", "The formation energies and levels are from single points in our DFT code with r²SCAN, at the same k-point, on the structures that VASP relaxed: the perfect cell's and the defect's at charges of +3, +2, +1, 0 and −1, and also as the trapped electron distorts it. The elements' energies are our DFT code's too, as the chemical potentials are. The structures, the spins, the orbitals that decide which states count, the changes in the larger supercell and the relaxation that follows a capture are VASP's. So are r²SCAN's own gap and band edges above.", "With r²SCAN, VASP also relaxed the states that are stable or nearly so in a larger supercell, of 192 atoms whose images lie 14.3 Å apart, and corrected them likewise. That changed their energies by +0.35 eV at +3, +0.30 eV at +2, +0.13 eV at +2 with the electron trapped, +0.06 eV at +1, +0.02 eV at 0 and −0.03 eV at −1. The results include those changes, while the structures, the relaxation that follows a capture and any other state's energy are the first cell's. A still larger cell might move (+3/+1) and the formation energy by up to as much again, either way.", "A charge between +3 and +1 may be stable too. A charge between +1 and −1 may be stable too.", "At a charge of +3, it has 6 O at 1.82 to 1.93 Å, and one O atom has moved 0.8 Å towards it. At a charge of +1, it has 5 O at 1.80 to 1.98 Å. At a charge of −1, it has 5 O at 1.83 to 1.98 Å.", "From its element at 0 K, whatever else that would form, it costs 0.37 eV less.", "No figures are given for its capture of a hole at a charge of +2, since the larger supercell changed the energies of the two charges very unequally, but the atoms' relaxation between them was calculated only in the smaller one.", "With the Fermi level at the valence-band top, the formation energy is −3.48 eV at a charge of +2. By these runs that charge is never stable.", "O₂ is taken as no richer than at 1000 K and 1 bar, and all else is at 0 K. With the Fermi level near enough to the valence-band top its energy is below zero, so it would form until it had pushed the Fermi level back.", "The functionals r²SCAN and HSE06 agree that this defect can turn positive (a donor level) or negative (an acceptor level), and that it is stable at a charge of +3, +1 and −1. A level counts here however deep it is, and needn't dope the crystal. Further charges may be stable in each. Of the levels that can be compared, (+3/+1) differs most: r²SCAN and HSE06 put it 74% and 77% of the way up their gaps, and differ by 3% of the gap. These results aren't independent: the hybrid starts from r²SCAN's structures and spins and tries no other charge, and r²SCAN takes HSE06's band edges. The defect wasn't calculated in DD-RSH-CAM. The programs differ too, since r²SCAN's energies are our DFT code's and a hybrid's are VASP's, which can account for part of any disagreement. In r²SCAN, the two programs put this defect's levels up to 0.07 eV apart, or 1.1% of the gap.", "At some charges this defect may be lower with a carrier that traps itself beside it, since such a trap wasn't sought at every charge. So the values that this is likeliest to change aren't given, and the others are for the structures that were found.", "The remaining notes are on the crystal's structure and ground state.", "The crystal lies 20 meV per atom above another structure of this formula, a measured one (COD 1528988) in space group P2_1/c."]}, "run_times": {"this_property": ["Our DFT code, r²SCAN single point, 8 runs: from 13 s (12 atoms, 96 k-points) to 5.1 min (97 atoms, 1 k-point, spin-polarised) on 4 vCPUs, summing to 17 min.", "Our DFT code, HSE06 single point with band energies (12 atoms, 36 k-points, bands at 10 k-points): 60 s on 16 vCPUs (AMD EPYC).", "Our DFT code, r²SCAN single point with band energies, 2 runs (12 atoms, 128 k-points): 17 s (bands at 4 k-points) and 42 s (bands at 18 k-points) on 4 vCPUs.", "Our DFT code, r²SCAN DFPT Γ-point phonons, permittivity and Born charges with their ground state (12 atoms, 96 k-points, further k-points of its own for the field's response): 32 s on 16 vCPUs (AMD EPYC).", "pydefect, finite-size charge corrections, 42 runs: 1 to 5 s each on 4 vCPUs, summing to 1.8 min.", "Its runs, timed or not, include those on the perfect crystal, and any on an element, but not those behind its hull of competing phases."]}}